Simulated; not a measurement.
{"formula": "K3SbS4", "space_group": "Cmc2_1", "property": "Pockels effect", "method": {"name": "r²SCAN perturbation theory for χ⁽²⁾, the Raman tensors and the Born charges, and r²SCAN+rVV10 finite displacements for the vibrations at Γ, in a clamped cell at 0 K and at low optical frequency", "program": "The DFT code, with our own scripts for combining those by Veithen, Gonze and Ghosez's formula", "known_error": "In our tests on ten bulk crystals with gaps over 1.5 eV in r²SCAN, a main entry was typically 16% from the measured one and 0.6 to 1.3 times it, but three or four times off against films of AlN and GaN, and other entries were rougher."}, "notes": ["r is in Voigt's notation, with x, y and z along a, b and c. Symmetry gives the entries that aren't listed, and all change sign in the inverted crystal.", "Each largest value is over all polarisations of the light and directions of the field. The field's sense, which isn't given, is the one that makes r positive, and its parts' signs follow that.", "A field E changes the refractive index n by −n³rE/2.", "The values leave out spin–orbit coupling.", "The remaining notes are on the crystal's structure and ground state.", "The gap in r²SCAN+rVV10 is typically 20 to 30% too narrow, by our tests."], "structure": {"cell": {"a": 10.585, "b": 11.229, "c": 7.64}, "sites": [["K", "4a", 0, 0.2026, 0], ["K", "8b", 0.2235, 0.4698, 0.0091], ["Sb", "4a", 0, 0.2552, 0.5009], ["S", "4a", 0, 0.07, 0.356], ["S", "4a", 0, 0.4106, 0.294], ["S", "8b", 0.1808, 0.2707, 0.6776]], "relaxed_in": "r²SCAN+rVV10", "starting_structure": "a measured one from the Crystallography Open Database"}, "values": {"largest_r_pm_per_V": 4.19, "largest_n3r_pm_per_V": 30.2, "largest_n3r_over_the_permittivity_along_the_field_pm_per_V": 4.26, "of_the_largest_r": {"light_polarised": "at θ = 58° from z and φ = 0° from x", "field": "at θ = 44° from z and φ = 0° from x", "electrons_part_pm_per_V": 3.98, "ions_part_pm_per_V": 0.21, "clamped_permittivity_along_the_field": 7.15, "vibrations_that_give_most": [{"frequency_cm-1": 198, "part_pm_per_V": 1.12, "kinetic_energy": "70% on S and 21% on K"}, {"frequency_cm-1": 199, "part_pm_per_V": 1.0, "kinetic_energy": "72% on S and 21% on K"}, {"frequency_cm-1": 365, "part_pm_per_V": -0.75, "kinetic_energy": "77% on S and 23% on Sb"}]}, "r_pm_per_V": {"r13": -3.87, "r51": -3.25, "r42": 2.36, "r23": 1.49, "r33": -0.77}, "electrons_parts_pm_per_V": {"r13": -3.38, "r51": -3.41, "r42": 2.6, "r23": 2.63, "r33": -0.51}, "ions_parts_pm_per_V": {"r13": -0.49, "r51": 0.16, "r42": -0.24, "r23": -1.14, "r33": -0.27}, "refractive_indices_for_light_polarised": {"along a": 1.934, "along b": 1.916, "along c": 1.927}}, "ground_state": {"method": "r²SCAN+rVV10", "program": "dft", "energy_above_hull_meV_per_atom": 0, "magnetic_order": "none"}, "notes_on_the_results": {"notes": ["The electrons' response keeps r²SCAN's own gap, which is about 2.7 eV on its k-mesh, though a mesh can miss the band edges. The cell is clamped, as above its acoustic resonances, so the part that a piezoelectric strain adds is left out.", "The product n³r is largest for about the same light and field as r.", "The ratio of n³r to the clamped permittivity along the field is largest for about the same light and field as n³r. That permittivity is 7.06."]}, "run_times": {"this_property": ["r²SCAN DFPT Raman tensors and χ⁽²⁾ with their ground state (16 atoms, 3×3×3 k-mesh, further k-points of its own for the field's response): 6.3 min on 16 vCPUs (AMD EPYC).", "r²SCAN+rVV10 finite-difference Γ-point phonons with their ground state (16 atoms, 32 k-points): 89 s on 16 vCPUs (AMD EPYC).", "r²SCAN DFPT permittivity and Born charges with their ground state (16 atoms, 32 k-points, further k-points of its own for the field's response): 96 s on 4 vCPUs (Intel Xeon Platinum 8488C).", "Together these used 2.2 vCPU-hours."]}}